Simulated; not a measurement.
{"what": "the N 1s, Si 2p and O 1s XPS lines at a defect", "defect": "a dangling bond on Si, backed by two Si and one O", "passivant": "NH₂", "place": "0.5 Å into the Si from interface 1, the upper (001) face of Si under HfO₂", "stack": "HfO₂ on Si(001)", "series": ["XPS lines: one dangling bond's passivants (at H113, a dangling bond on Si, backed by two Si and one O) in a stack of HfO₂ on Si(001), by the passivant"], "model": "The clean cell has 237 atoms and is 10.9 × 10.9 Å in the plane. It repeats 17 Å of Si and 14 Å of amorphous HfO₂, with no vacuum. The cell is a periodic stack of 17 Å of Si(001), at its own r²SCAN lattice in the plane, and 14 Å of amorphous HfO₂, of about 10.0 g/cm³. The channel's two faces have 24 Si–O and 4 Si–H bonds, and 2 Si–Si between their own atoms. The film has just enough oxygen to close every shell. The learned potentials NEP89 and PET-MAD melted the film and cooled it over about 160 ps, with restraints that kept the faces' chosen bonds, the layers and a small dipole, and kept it from crystallising. It was chosen from several such quenches for a clean gap and a weak field in the channel, in r²SCAN. r²SCAN made and undid 24 defects in it, to let it settle, and relaxed its atoms and its period. A real interface has many local structures, and this is only one model.", "method": "XPS binding energies by ΔSCF in VASP 6.6.1, with plane waves to 420 eV and PAW potentials, in the screened hybrid HSE06, the meta-GGA r²SCAN and the GGA PBEsol, each self-consistent. A binding energy is the total energy with one core electron taken from one atom, less the ground state's, with the atoms held. The valence electrons relax about the hole. The hole is spherical and has no spin, and the other core electrons are frozen, so there are no multiplets, spin–orbit splittings, satellites or widths. The structures were relaxed beforehand in our DFT code's HSE06. The runs have the one k-point (¼, ¼, ¼). The electron leaves the cell, and the hole's periodic images are removed by this study's own solution of Komsa and Pasquarello's model, with the layers' calculated optical permittivities. That leaves a lone hole at its nearest interface, with the thick layer on each side going on for ever, and with any layer of under 8.5 Å between them as it is. No layer has free carriers. The defect has the lowest form that a search found near its site, from starts that were built by rule or proposed by learned potentials. It's named as it was built, and its bonds show what it became. Only a few of the added and near atoms have a hole. Most near ones were picked for a bond to an added atom or for the largest change of their potential in our DFT code, so they aren't typical. Each charge has the spin that a search for lower electronic states found in our DFT code, and keeps it with the hole. Of the charges that stayed at the defect, those given are up to three that HSE06 has lowest as the Fermi level crosses the gap of Si, with the one at its top, and the neutral one of a bare O vacancy. None under −4 was tried, and those over +4 only for some impurities and added protons. The defect's own images are removed by that model too, with static permittivities, and its cell is lined up with the clean stack at the far atoms. The PAW files are H, Hf_sv_GW, N, O and Si_GW. VASP's warning from BRMIX comes once, as a charged cell's run starts from neutral atoms' densities, and is harmless there. Where mixing didn't settle, a run went on by direct minimisation, and any error from FEXCP is that first try's.", "known_errors": "Against measurements, this study's HSE06 values (r²SCAN's at metals) were off on average by 0.32 eV (28.4%) in 55 shifts of atoms at interfaces or defects (with the right sign in 50 of the 51 of 0.3 eV or more), 0.33 eV (12.1%) in 16 shifts between layers (with the right sign in 16 of the 16 of 0.3 eV or more) and 0.42 eV (42% of a typical shift of 1 eV) in 38 lines counted from another element's or from a metal's Fermi level. Our marks are 25% with nine right signs in ten for each of the first two groups, and 0.5 eV for the third. By those, the first misses. Without GeO₂'s values, whose miss led us to change Ge's PAW file, the first group was 0.29 eV (26.6%) off, and the first misses. 49 more measured values have no calculated one. A measured peak's assignment to a bonding is itself often inferred, and some were measured on another shell, as Ga's and Ge's 3d. Of the shifts in the first two groups, Si's 36 were 0.20 eV (10.8%) off; O's 12 were 0.50 eV (32.1%) off. As a test of the frozen core, HSE06's shifts between gas molecules were set against all-electron ΔSCF in PySCF: N 1s was, on average over 5 shifts, 0.07 eV (2%) off; Si 2p was, on average over 5 shifts, 0.26 eV (12%) too large; O 1s was, on average over 15 shifts, 0.02 eV (1%) off. In r²SCAN, a cell of twice the area moved six shifts in three clean stacks by up to 0.04 eV (4% of a shift of 1 eV), and a 4 × 4 mesh of k-points by up to 0.01. A shift between two layers includes this model's interface dipole. Its error can only be judged from the band offsets, which have the functional's own error too. In our DFT code's HSE06 its barrier for holes from Si into amorphous HfO₂, as a mean over its interfaces, is 0.20 eV (8%) under the median of 6 laboratories' measurements, which span 0.6 eV. Over this study's defects the size checks average 0.02, 0.03 and 0.07 eV at charges 0, ±1 and ±2 (about 9, 3 and 6% of the initial-state changes), though far-reaching forms have none. At ±3 and ±4, where few have one, the correction for the defect's images averages 0.4 eV (25%). No higher charge has one, so those are the least sure. ", "conventions": "A shift is positive where the binding energy is higher, and counts from a layer's mean line in the clean stack: Si 2p from that of the Si and O 1s from that of the amorphous HfO₂. A mean line is that of the layer's regular inner atoms, with their mean initial state and the mean screening of up to three of them. A shift's initial-state part is that of the core's Kohn–Sham level in the ground state, and its final-state part is the rest, which comes from how the hole is screened. Each binding energy is calculated as a difference from the same line in a gas, and put on an absolute scale by the measured N 1s at 405.56 eV in NH₃ (as given in Huang, J. Chem. Theory Comput., 20, 7990, 2024), Si 2p at 107.3 eV in SiH₄ (as given in Ozaki, arXiv:1607.05544, 2016) and O 1s at 539.9 eV in H₂O (as given in Huang, J. Chem. Theory Comput., 20, 7990, 2024). A shift uses no measured value. The valence edge of Si is its bulk's, at the layer's middle in the clean stack, in each functional's own bands, and a crystal's includes spin–orbit coupling. Its distance from this cell's last filled level is our DFT code's, with r²SCAN's for PBEsol. A measurement from the Fermi level is higher by that level's height over the edge. An IAO charge is an atom's charge in our DFT code's intrinsic atomic orbitals, in HSE06, without the hole. Atoms keep their numbers in the clean stack. A depth counts from the plane that divides two layers, which an interface's own atoms can lie on either side of. Interface 1 is the upper (001) face of Si under HfO₂. Interface 2 is the lower (001) face of Si under HfO₂. Added atoms follow the last. A change is an atom's binding energy with the defect, less its own in the clean stack. Places in Å count from the defect's centre, with z across the layers.", "mean_lines_of_the_clean_stack": [{"line": "Si 2p", "layer": "Si", "inner_atoms": 72, "of_which_a_hole_counts_in_the_mean": 1, "shift_eV": "the zero", "Si 2p binding energy from the valence edge of Si, eV": {"HSE06": 99.17, "r²SCAN": 99.31, "PBEsol": 99.63}, "standard_deviation_of_their_initial_state_shifts_in_PBEsol_eV": 0.08, "slope_of_the_layer's_initial_state_shifts_along_z_in_PBEsol_eV_per_nm": 0.1, "part of the line that is screening by the other layers, in the continuum model, eV": 0.02}, {"line": "O 1s", "layer": "amorphous HfO₂", "inner_atoms": 57, "of_which_a_hole_counts_in_the_mean": 3, "shift_eV": "the zero", "O 1s binding energy from the valence edge of Si, eV": {"HSE06": 529.99, "r²SCAN": 530.26, "PBEsol": 530.58}, "standard_deviation_of_their_initial_state_shifts_in_PBEsol_eV": 0.27, "slope_of_the_layer's_initial_state_shifts_along_z_in_PBEsol_eV_per_nm": 0.28, "part of the line that is screening by the other layers, in the continuum model, eV": -0.06}], "the_same_atoms_in_the_clean_stack": [{"atom": "Si102", "place": "0.5 Å into the Si from interface 1", "bonds_angstrom": {"H113": 1.482, "O107": 1.666, "Si93": 2.357, "Si94": 2.358}, "iao_charge": 0.67, "Si 2p shift, eV": {"HSE06": 1.18, "r²SCAN": 1.22, "PBEsol": 1.04}, "parts_of_PBEsol's_shift_eV": {"initial_state": 0.54, "final_state": 0.5}}, {"atom": "O199", "place": "3.4 Å into the amorphous HfO₂ from interface 1", "bonds_angstrom": {"Hf185": 2.035, "Hf146": 2.057, "Hf163": 2.06}, "bond_angles_degrees": [108, 108, 144], "iao_charge": -0.73, "O 1s shift, eV": {"HSE06": -0.35, "r²SCAN": -0.34, "PBEsol": -0.31}, "parts_of_PBEsol's_shift_eV": {"initial_state": -0.34, "final_state": 0.03}}], "with_the_defect": [{"charge": "0", "net_spin_moment_mu_B": 0, "Fermi levels at which our DFT code's HSE06 has it lowest of the charges that stayed at the defect, in eV over the valence edge of Si where that layer comes nearest, in a gap of 1.13 eV": [0.0, 1.13], "place": "0.4 Å into the amorphous HfO₂ from interface 1", "new_bonds_angstrom": {"Si102–N238": 1.73, "N238–H239": 1.02, "N238–H240": 1.01}, "atoms_with_a_hole": [{"atom": "N238", "which": "added", "place": "0.7 Å into the amorphous HfO₂ from interface 1", "bonds_angstrom": {"H240": 1.014, "H239": 1.016, "Si102": 1.728}, "bond_angles_degrees": [108, 109, 115], "iao_charge": -0.91, "N 1s binding energy from the valence edge of Si, eV": {"HSE06": 397.66, "r²SCAN": 397.93, "PBEsol": 398.07}}, {"atom": "Si102", "which": "bonded to the added N", "place": "0.6 Å into the Si from interface 1", "bonds_angstrom": {"O107": 1.662, "N238": 1.728, "Si93": 2.33, "Si94": 2.368}, "iao_charge": 0.98, "Si 2p shift, eV": {"HSE06": 1.39, "r²SCAN": 1.43, "PBEsol": 1.24}, "parts_of_PBEsol's_shift_eV": {"initial_state": 0.67, "final_state": 0.57}, "change_eV": {"HSE06": 0.21, "r²SCAN": 0.22, "PBEsol": 0.21}, "parts_of_PBEsol's_change_eV": {"initial_state": 0.13, "final_state": 0.08}}, {"atom": "O199", "which": "3.2 Å from the defect's centre", "place": "3.6 Å into the amorphous HfO₂ from interface 1", "bonds_angstrom": {"Hf185": 2.025, "Hf146": 2.054, "Hf163": 2.068}, "bond_angles_degrees": [106, 109, 144], "iao_charge": -0.73, "O 1s shift, eV": {"HSE06": -0.46, "r²SCAN": -0.45, "PBEsol": -0.41}, "parts_of_PBEsol's_shift_eV": {"initial_state": -0.43, "final_state": 0.02}, "change_eV": {"HSE06": -0.11, "r²SCAN": -0.11, "PBEsol": -0.1}, "parts_of_PBEsol's_change_eV": {"initial_state": -0.09, "final_state": -0.01}}], "near_atoms_angstrom": {"N238": [-0.11, 0.17, 0.27], "H239": [0.4, 0.95, -0.14], "H240": [0.52, -0.35, 0.87], "Si102": [-0.81, -0.76, -1.0], "O107": [-1.8, -1.96, -0.39], "O227": [2.15, -0.34, 2.11], "Si93": [-1.91, 0.91, -2.19], "Si94": [0.79, -1.82, -2.39], "O139": [-0.29, -2.25, 2.22], "O199": [0.16, 0.64, 3.14], "O110": [2.44, 2.24, 0.55], "Hf146": [1.73, 1.69, 2.34], "O177": [-2.41, -0.17, 2.44], "O108": [2.17, -2.73, 0.35], "Hf163": [-1.53, 1.75, 2.76], "O195": [0.2, 2.96, 2.19], "Si99": [2.79, 2.71, -0.95], "Hf185": [0.83, -1.17, 3.77], "Hf236": [0.83, -3.82, 1.65], "Hf141": [3.49, -1.77, 1.79], "Si101": [-2.86, -3.12, -0.94], "Si96": [1.04, 3.62, -2.27], "Si85": [-3.2, -0.45, -3.62]}, "PBEsol's initial-state changes of the near atoms' lines, with no hole, eV": {"Si102 2p": 0.13, "O107 1s": 0.03, "O227 1s": 0.07, "Si93 2p": -0.18, "Si94 2p": -0.08, "O139 1s": 0.02, "O199 1s": -0.09, "O110 1s": 0.02, "Hf146 4f": 0.04, "O177 1s": 0.0, "O108 1s": 0.01, "Hf163 4f": 0.1, "O195 1s": 0.02, "Si99 2p": 0.04, "Hf185 4f": -0.04, "Hf236 4f": 0.02, "Hf141 4f": 0.01, "Si101 2p": 0.03, "Si96 2p": 0.02, "Si85 2p": -0.06}}], "agreement_of_the_functionals_on_the_changes": {"margin": 0.1, "all methods": {"on_each_atom's_sign": {"agree": 1, "disagree": 0, "too_close_to_tell": 1}, "on_each_pair's_order": {"agree": 1, "disagree": 0}}, "r²SCAN against HSE06": {"on_each_atom's_sign": {"agree": 2, "disagree": 0}, "on_each_pair's_order": {"agree": 1, "disagree": 0}, "mean_difference": 0.005, "mean_absolute_difference_as_percent_of_the_mean_size": 3.1, "mean_absolute_difference_in_changes_between_atoms_as_percent_of_their_mean_size": 3.1}, "PBEsol against HSE06": {"on_each_atom's_sign": {"agree": 1, "disagree": 0, "too_close_to_tell": 1}, "on_each_pair's_order": {"agree": 1, "disagree": 0}, "mean_difference": 0.005, "mean_absolute_difference_as_percent_of_the_mean_size": 3.1, "mean_absolute_difference_in_changes_between_atoms_as_percent_of_their_mean_size": 3.1}}, "median minutes for one hole on 32 CPUs, with each functional starting from the last one's orbitals": {"PBEsol": 6.7, "r²SCAN": 6.8, "HSE06": 31.5}, "run_times": ["single points of the ground state in VASP, in PBEsol, then r²SCAN, then HSE06, 2 runs (237 to 239 atoms): 2,405 to 3,259 s each on 32 vCPUs (AMD EPYC).", "single points with a core hole in VASP, in PBEsol, then r²SCAN, then HSE06, 9 runs (237 to 239 atoms): 2,179 to 3,751 s each on 32 vCPUs (AMD EPYC, Intel Xeon)."]}